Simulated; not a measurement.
{"material": "AlN with Be on 4.17% of the cation sites and Zr on 4.17% of the cation sites, stress-free", "series": ["AlN with 2 X on cation sites and 2 Zr on cation sites, in a cell of 48 formula units, stress-free: the element X changes", "AlN with 2 Be on cation sites and 2 X on cation sites, in a cell of 48 formula units, stress-free: the element X changes", "AlN with n Be on cation sites and n Zr on cation sites, in a cell of 48 formula units, stress-free: the number n changes"], "method": "Plane-wave PAW DFT in our DFT code, with static nuclei, in a neutral periodic cell of 48 formula units, Al44Be2Zr2N48. Structures were searched with the learned potential PET-MAD, which also proposed the steps, and relaxed on r²SCAN+rVV10's forces at the k-point (¼, ¼, ¼). Values in r²SCAN, PBEsol and LDA are each relaxed again in that functional, on its own lattice, and HSE06's are single points on the r²SCAN+rVV10 structures. Energies, gaps and charges are taken on four k-points that include Γ, after a search for lower electronic states, which also tries spin in the main method, and in the others if the gap is narrow. A gap is between the last filled and the first empty level there, a defect's included. The smooth cutoff is centred at 570 eV, or 510 eV in HSE06. The cell's size and c/a are free, and it keeps its hexagonal shape. The cations are in one fixed quasi-random arrangement. Coordinations are Hoppe's effective ones, with their weighted bond lengths. The dopants' and vacancies' sites aren't searched again in the reversed state, so it can differ in energy. Uniform reversal is a climbing elastic band on which the columns of atoms along c are held in step. The atoms are otherwise free. A barrier is its top over the starting state. That top wasn't tested for a second unstable direction, so a lower way may lie beside it. The polarisation is half the charge that a reversal moves along c, by Berry phases. Those phases, and the images' and the reversed state's energies, are at (¼, ¼, ¼). The steepest slope is the field along c at which the band's own path would run downhill throughout. Nothing is relaxed in a field, so it only estimates the intrinsic coercive field. Real films switch by nuclei and moving walls, at lower fields. The free path holds no atoms, and its barrier depends on the cell's size. It was searched with PET-MAD, on which its way between the saddles rests. The other methods have only the saddle that is highest in the main one.", "known_errors": ["The checks against measurements give mean differences, for r²SCAN+rVV10 unless another method is named. Our marks were set beforehand. A value's is in brackets, and changes between compositions or stresses have to be within 50% of their size, with 80% going the right way.", "The polarisation, against the remanent one of AlScN, AlBN, AlYN, AlGdN, GaScN and ZnMgO films: 7% off on 15 values (mark 10%); the changes are 37% off; 6 of 6 go the right way. This met our marks.", "The steepest slope of a uniform reversal's energy against its polarisation, in stress-free cells, against alloy films' coercive fields: 4.0 times as large on 9 values (mark 50%). This missed our marks. In clamped AlScN it's 6 times. Films switch by nuclei and moving walls.", "That slope's relative changes, against those of coercive fields: the changes are 39% off; 12 of 14 go the right way. This met our marks.", "Barriers have no measured values. Other dopants weren't checked, nor the effects of vacancies.", "VASP's r²SCAN+rVV10 differs by 1% on 6 barriers (of 228 meV per formula unit on average).", "In undoped crystals, on 24 barriers (of 409 meV per formula unit on average), the differences from the RPA are 3% for r²SCAN+rVV10, 4% for r²SCAN, 8% for PBEsol, 4% for LDA and 2% for HSE06.", "The free path is searched twice, the second time harder, and the lower sound one is kept. ", "Our DFT code warns that the Berry phases' mesh is coarse, but 2×2×4 k-points changed 7 polarisations by 0.2% at most.", "Another quasi-random arrangement of the dopants changed 12 uniform barriers by 4% on average, and 19 meV per formula unit at most."], "starting_state": {"r²SCAN+rVV10": {"a_A": 3.118, "c_A": 4.969, "c_over_a": 1.594, "mean_u": 0.3827, "least_and_most_buckling_of_a_column_A": [0.47, 0.65], "volume_per_cation_site_A3": 20.91, "by_element": {"Al": {"coordination": 4.0, "bond_A": 1.89, "bader_charge_e": 2.5}, "Be": {"coordination": 3.9, "bond_A": 1.834, "bader_charge_e": 1.73}, "Zr": {"coordination": 4.0, "bond_A": 2.046, "bader_charge_e": 2.3}, "N": {"coordination": 4.0, "bond_A": 1.893, "bader_charge_e": -2.46}}}, "gap_eV": {"r²SCAN+rVV10": 4.21, "HSE06": 5.05}}, "uniform_reversal": {"by the layered hexagonal structure": {"motion": "Each buckled layer flattens, and buckles the other way.", "barrier_meV_per_formula_unit": {"r²SCAN+rVV10": 203.8, "r²SCAN": 212.6, "PBEsol": 169.8, "LDA": 168.4, "HSE06": 199.8}, "polarisation_uC_per_cm2": {"r²SCAN+rVV10": 132.1, "r²SCAN": 131.9, "PBEsol": 131.0, "LDA": 133.0}, "steepest_slope_as_a_field_there_and_back_MV_per_cm": {"r²SCAN+rVV10": [26.9, 27.4], "r²SCAN": [27.6, 28.0], "PBEsol": [23.2, 23.4], "LDA": [23.5, 23.8]}, "reversed_state's_energy_meV_per_formula_unit": {"r²SCAN+rVV10": -0.6, "r²SCAN": -0.6, "PBEsol": -0.6, "LDA": -0.8}, "r²SCAN+rVV10": {"anions'_mean_travel_against_the_cations_A": 1.163, "effective_charge_of_an_anion_over_that_travel_e": -2.97, "images": {"charge_switched_uC_per_cm2": [0.0, 8.4, 19.5, 35.8, 58.5, 87.5, 116.8, 155.9, 192.8, 221.4, 241.9, 255.6, 264.3], "energy_meV_per_formula_unit": [0.0, 15.6, 53.4, 108.0, 162.6, 195.7, 201.6, 203.9, 184.9, 128.5, 62.6, 15.1, -0.6], "largest_force_left_eV_per_A": 0.07}}, "top": {"r²SCAN+rVV10": {"a_A": 3.283, "c_A": 4.235, "c_over_a": 1.29, "mean_u": 0.5195, "least_and_most_buckling_of_a_column_A": [-0.09, -0.06], "volume_per_cation_site_A3": 19.77, "by_element": {"Al": {"coordination": 4.4, "bond_A": 1.935, "bader_charge_e": 2.52}, "Be": {"coordination": 3.7, "bond_A": 1.854, "bader_charge_e": 1.75}, "Zr": {"coordination": 4.8, "bond_A": 2.075, "bader_charge_e": 2.32}, "N": {"coordination": 4.4, "bond_A": 1.937, "bader_charge_e": -2.48}}}, "gap_eV": {"r²SCAN+rVV10": 3.09, "HSE06": 3.9}}}}, "lowest_free_path_found": {"search": "PET-MAD relaxed 10 paths, towards 1 reversed state. The one that was kept, by its r²SCAN+rVV10 top, began as the route by the layered hexagonal structure, taken by single columns. It has 20 high summits in PET-MAD, of which r²SCAN+rVV10 refined 1.", "barrier_meV_per_formula_unit": {"r²SCAN+rVV10": 82.1, "r²SCAN": 78.8, "PBEsol": 80.3, "LDA": 83.2, "HSE06": 79.0}, "r²SCAN+rVV10": {"barrier_eV_per_cell": 3.94, "barrier_over_the_lowest_uniform_one": 0.4, "columns_at_the_top": {"under a fifth of the way": 16, "on their way": 1, "over four fifths of the way": 7}}, "top": {"r²SCAN+rVV10": {"a_A": 3.13, "c_A": 5.02, "c_over_a": 1.604, "mean_u": 0.455, "least_and_most_buckling_of_a_column_A": [-0.63, 0.63], "volume_per_cation_site_A3": 21.29, "by_element": {"Al": {"coordination": 3.9, "bond_A": 1.885, "bader_charge_e": 2.5}, "Be": {"coordination": 3.9, "bond_A": 1.834, "bader_charge_e": 1.73}, "Zr": {"coordination": 4.0, "bond_A": 2.053, "bader_charge_e": 2.32}, "N": {"coordination": 3.9, "bond_A": 1.888, "bader_charge_e": -2.46}}}, "gap_eV": {"r²SCAN+rVV10": 3.72, "HSE06": 4.55}}}, "changes": {"from": "AlN, stress-free", "the barrier to uniform reversal by the layered hexagonal structure, in meV per formula unit": {"r²SCAN+rVV10": -22.4, "r²SCAN": -22.2, "PBEsol": -24.7, "LDA": -25.7, "HSE06": -23.8, "methods_agree_on_the_sign": "yes"}, "the barrier on the lowest free path found, in meV per formula unit": {"r²SCAN+rVV10": -12.9, "r²SCAN": -12.6, "PBEsol": -12.2, "LDA": -12.8, "HSE06": -13.0, "methods_agree_on_the_sign": "yes"}, "the polarisation that reverses by the layered hexagonal structure, in μC/cm²": {"r²SCAN+rVV10": -2.9, "r²SCAN": -2.8, "PBEsol": -2.8, "LDA": -3.0, "methods_agree_on_the_sign": "yes"}}, "r²SCAN+rVV10_structure_at_the_top_by_the_layered_hexagonal_structure": {"cell_A": [[9.849, 0.0, 0.0], [0.0, 11.373, 0.0], [0.0, 0.0, 8.471]], "fractional_positions": {"Al": "0.0016 0.9994 0.9651; 0.1679 0.2468 0.9649; 0.0005 0.1662 0.2151; 0.1638 0.4146 0.2061; 0.0026 0.0004 0.4664; 0.1657 0.2434 0.4667; 0.0000 0.1656 0.7162; 0.1642 0.4129 0.7264; 0.9977 0.5009 0.9645; 0.1644 0.7546 0.9641; 0.0047 0.6669 0.2163; 0.1686 0.9197 0.2207; 0.9971 0.4990 0.4671; 0.1667 0.7574 0.4674; 0.0030 0.6662 0.7153; 0.1715 0.9216 0.7106; 0.3326 0.0021 0.9739; 0.4987 0.2503 0.9591; 0.3335 0.1658 0.2198; 0.5025 0.4081 0.2154; 0.5006 0.2424 0.4706; 0.3341 0.1648 0.7116; 0.3380 0.4973 0.9616; 0.4982 0.7565 0.9556; 0.3286 0.6695 0.2061; 0.4953 0.9235 0.2221; 0.4954 0.7605 0.4762; 0.3321 0.6695 0.7259; 0.4953 0.9248 0.7101; 0.6656 0.9997 0.9653; 0.8332 0.2480 0.9650; 0.6663 0.1658 0.2149; 0.8352 0.4122 0.2143; 0.6658 0.0007 0.4664; 0.8340 0.2480 0.4662; 0.6661 0.1681 0.7161; 0.8338 0.4139 0.7169; 0.6628 0.4937 0.9496; 0.8366 0.7521 0.9550; 0.8360 0.9207 0.2162; 0.6689 0.4934 0.4809; 0.8378 0.7525 0.4768; 0.6641 0.6653 0.7137; 0.8333 0.9199 0.7152", "Be": "0.3316 0.0035 0.4568; 0.5042 0.4081 0.7137", "Zr": "0.3352 0.4982 0.4744; 0.6659 0.6656 0.2193", "N": "0.0005 0.0014 0.2263; 0.1658 0.2505 0.2254; 0.9987 0.1653 0.4761; 0.1554 0.4092 0.4793; 0.0010 0.9997 0.7250; 0.1662 0.2480 0.7261; 0.0000 0.1659 0.9753; 0.1653 0.4162 0.9724; 0.9993 0.5000 0.2243; 0.1667 0.7510 0.2258; 0.0027 0.6662 0.4767; 0.1724 0.9223 0.4728; 0.9993 0.5002 0.7271; 0.1659 0.7529 0.7256; 0.9998 0.6673 0.9748; 0.1647 0.9170 0.9785; 0.3313 0.0025 0.2135; 0.5004 0.2445 0.2284; 0.3319 0.1606 0.4743; 0.5101 0.4074 0.4656; 0.3329 0.0022 0.7382; 0.5001 0.2542 0.7216; 0.3339 0.1701 0.9768; 0.5014 0.4147 0.9848; 0.3316 0.5012 0.2175; 0.4875 0.7565 0.2291; 0.3325 0.6779 0.4812; 0.4940 0.9250 0.4732; 0.3375 0.4974 0.7320; 0.4994 0.7546 0.7227; 0.3335 0.6685 0.9703; 0.5017 0.9177 0.9788; 0.6681 0.9993 0.2260; 0.8342 0.2481 0.2244; 0.6697 0.1652 0.4767; 0.8352 0.4146 0.4778; 0.6661 0.0008 0.7253; 0.8342 0.2489 0.7267; 0.6662 0.1665 0.9743; 0.8319 0.4162 0.9734; 0.6691 0.4887 0.2306; 0.8448 0.7555 0.2294; 0.6650 0.6672 0.4832; 0.8340 0.9174 0.4774; 0.6613 0.4951 0.7201; 0.8341 0.7498 0.7221; 0.6659 0.6657 0.9652; 0.8336 0.9164 0.9740"}}, "run_times": ["one route's r²SCAN+rVV10 relaxations and elastic bands in our DFT code, with starts and steps from PET-MAD (96 atoms): 497 s on 8 vCPUs (AMD EPYC 9755).", "a search for paths with PET-MAD, and its r²SCAN+rVV10 saddles in our DFT code, 2 runs (96 atoms): 2,638 to 9,951 s each on 16 vCPUs (AMD EPYC 9755, Intel Xeon 6975P-C).", "r²SCAN+rVV10 single points in our DFT code, with a search for lower electronic states and Bader charges (96 atoms): 481 s on 8 vCPUs (AMD EPYC 9755).", "the phases, bands and saddle relaxed again in r²SCAN, in our DFT code, with steps from PET-MAD (96 atoms): 296 s on 8 vCPUs (AMD EPYC 9755).", "r²SCAN single points in our DFT code, with a search for lower electronic states (96 atoms): 283 s on 8 vCPUs (AMD EPYC 9755).", "the phases, bands and saddle relaxed again in PBEsol, in our DFT code, with steps from PET-MAD (96 atoms): 310 s on 8 vCPUs (AMD EPYC 9755).", "PBEsol single points in our DFT code, with a search for lower electronic states (96 atoms): 55 s on 8 vCPUs (AMD EPYC 9755).", "the phases, bands and saddle relaxed again in LDA, in our DFT code, with steps from PET-MAD (96 atoms): 221 s on 8 vCPUs (AMD EPYC 9755).", "LDA single points in our DFT code, with a search for lower electronic states (96 atoms): 45 s on 8 vCPUs (AMD EPYC 9755).", "HSE06 single points in our DFT code, with a search for lower electronic states (96 atoms): 31 s on one H100.", "r²SCAN+rVV10 single points in our DFT code, with a search for lower electronic states and Berry phases (96 atoms): 351 s on 8 vCPUs (AMD EPYC 9755).", "r²SCAN single points in our DFT code, with a search for lower electronic states and Berry phases (96 atoms): 491 s on 8 vCPUs (AMD EPYC 9755).", "PBEsol single points in our DFT code, with a search for lower electronic states and Berry phases (96 atoms): 97 s on 8 vCPUs (AMD EPYC 9755).", "LDA single points in our DFT code, with a search for lower electronic states and Berry phases (96 atoms): 61 s on 8 vCPUs (AMD EPYC 9755)."]}